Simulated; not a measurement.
{"formula": "Ba5V3O12F", "space_group": "P6_3/m", "property": "lattice thermal conductivity", "of": {"temperature_K": 300}, "method": {"name": "the phonons' Boltzmann equation with three-phonon, four-phonon and isotope scattering, and wave-like tunnelling between branches, on forces from r²SCAN", "program": "The DFT code, phono3py 4.13 and FourPhonon 1.3, with our own scripts for the force constants", "known_error": "In our test of r²SCAN near 300 K on 7 crystals with such strongly damped phonons, it was typically a factor of 1.4 from the measured value, and mostly too low."}, "notes": ["The crystal is taken as perfectly ordered, and any mixing of its elements on one kind of site, as in a solid solution, would usually lower the conductivity, and greatly if their masses differ widely.", "The conductivity is a mean over directions, for the perfect lattice as it is at 0 K, whether or not that survives to this temperature.", "The force constants were fitted to the forces in 34 randomly displaced supercells, with Born charges found by perturbation theory with r²SCAN.", "The strongest bonds set the cubic forces' share, which says little of a loosely held atom.", "The carriers' medians are weighted by the heat that each mode carries, and that of the free path needn't be the product of the other two. These medians follow whichever modes still carry the heat, so more scattering can raise them.", "Branches are counted from the lowest at each wavevector.", "The phonons' mesh has 125 wavevectors, and a listed mode's share of the heat is that of all its equivalent wavevectors together. The modes nearest Γ also stand for the longer waves that the mesh misses, so their shares, and those of the lowest frequencies, depend on the mesh. The four-phonon rates are sampled at random, so the lifetime and share of a mode that is scattered mostly that way can be far off.", "Tunnelling between branches is in the conductivity, and is left out of the shares of the heat and of the medians.", "The grains' walls are taken to scatter every phonon. The values by axis within one grain have the bulk crystal's tunnelling.", "An element's sites are numbered in the order in which the structure lists them.", "Wavevectors q are in the reciprocal axes of the conventional cell.", "The remaining notes are on the crystal's structure and ground state.", "In our tests on thirteen oxides of pentavalent V, the gap in r²SCAN was from 13% narrower than the measured one to 30% wider, and more often wider."], "caution": "Some of these results are doubtful; see the notes after them.", "structure": {"cell": {"a": 10.448, "c": 7.871}, "sites": [["Ba", "4f", "1/3", "2/3", 0.0006], ["Ba", "6h", 0.0151, 0.2552, 0.25], ["V", "6h", 0.4015, 0.3677, 0.25], ["O", "6h", 0.1549, 0.6739, 0.25], ["O", "6h", 0.5339, 0.1249, 0.25], ["O", "12i", 0.0918, 0.3466, 0.5765], ["F", "2a", 0, 0, 0.25]], "relaxed_in": "r²SCAN", "starting_structure": "a calculated one from the Materials Cloud three-dimensional crystals database, as copied in the data set Massive Atomic Diversity"}, "values": {"conductivity_W_per_m_K": 1.2, "conductivity_by_axis_W_per_m_K": {"a": 1.2, "b": 1.2, "c": 1.2}, "isotopically_pure_conductivity_W_per_m_K": 1.2, "conductivity_in_100_nm_grains_W_per_m_K": 0.96, "conductivity_by_axis_within_one_100_nm_grain_W_per_m_K": {"a": 0.94, "b": 0.94, "c": 1.0}, "frequency_below_which_heat_is_carried_in_100_nm_grains_cm-1": {"50%": 36, "90%": 150}, "percent_of_heat_by_the_lowest_three_branches_in_100_nm_grains": 70, "lattice_thermal_diffusivity_mm2_per_s": 0.64, "isochoric_heat_capacity_MJ_per_m3_K": 1.85, "heat_carriers": {"median_free_path_nm": 30, "median_speed_km_per_s": 2.2, "median_lifetime_ps": 9.4, "percent_of_heat_capacity_that_carries_half_the_heat": 0.38}, "frequency_below_which_heat_is_carried_cm-1": {"50%": 33, "90%": 101}, "percent_of_heat_by_frequency_cm-1": {"0 to 50": 78, "50 to 100": 11, "100 to 150": 3, "150 to 200": 1, "200 to 250": 0, "250 to 300": 1, "300 to 350": 0, "over 350": 5}, "percent_of_heat_by_branch": {"1": 25, "2": 34, "3": 19, "4": 1, "5": 0, "6": 1, "7 to 126": 20}, "modes_that_carry_the_most_heat": [{"branch": 2, "at": "q = (1/5, 0, 0)", "equivalent_wavevectors": 6, "frequency_cm-1": 18, "speed_km_per_s": 2.3, "lifetime_ps": 44, "percent_of_heat": 12.6}, {"branch": 3, "at": "q = (1/5, 0, 0)", "equivalent_wavevectors": 6, "frequency_cm-1": 34, "speed_km_per_s": 4.4, "lifetime_ps": 11, "percent_of_heat": 11.7}, {"branch": 2, "at": "q = (1/5, 0, 1/5)", "equivalent_wavevectors": 12, "frequency_cm-1": 28, "speed_km_per_s": 2.4, "lifetime_ps": 14, "percent_of_heat": 8.8}, {"branch": 1, "at": "q = (1/5, 0, 1/5)", "equivalent_wavevectors": 12, "frequency_cm-1": 26, "speed_km_per_s": 2.1, "lifetime_ps": 14, "percent_of_heat": 6.9}, {"branch": 1, "at": "q = (1/5, 0, 0)", "equivalent_wavevectors": 6, "frequency_cm-1": 17, "speed_km_per_s": 2.2, "lifetime_ps": 22, "percent_of_heat": 5.9}, {"branch": 3, "at": "q = (0, 0, 1/5)", "equivalent_wavevectors": 2, "frequency_cm-1": 41, "speed_km_per_s": 4.4, "lifetime_ps": 8.3, "percent_of_heat": 3.9}, {"branch": 2, "at": "q = (1/5, 1/5, 1/5)", "equivalent_wavevectors": 12, "frequency_cm-1": 38, "speed_km_per_s": 2.3, "lifetime_ps": 6.4, "percent_of_heat": 2.8}, {"branch": 2, "at": "q = (0, 0, 1/5)", "equivalent_wavevectors": 2, "frequency_cm-1": 19, "speed_km_per_s": 2.2, "lifetime_ps": 24, "percent_of_heat": 2.8}], "heat_capacity_weighted_anharmonic_linewidth_percent_of_frequency": 5.6, "cubic_forces_at_classical_thermal_displacements_percent_of_harmonic": 16, "four_phonon_percent_of_heat_carrying_phonons_scattering": 16, "tunnelling_percent_of_conductivity": 30}, "ground_state": {"method": "r²SCAN", "program": "dft", "energy_above_hull_meV_per_atom": 0, "magnetic_order": "none"}, "notes_on_the_results": {"notes": ["The conductivity would be 20% higher without four-phonon scattering, and unchanged in the relaxation-time approximation.", "Our own correction for the longest sound waves, which phono3py's mesh samples poorly, gives 16% of the conductivity.", "Tunnelling isn't calculated again for the mean values without four-phonon scattering, with one isotope of each element and in grains, but is held at 0.35 W/(m K).", "By the fitted force constants, the lowest optical mode at Γ is 49 cm⁻¹, with 68% of its kinetic energy on Ba (48% on Ba1 and 21% on Ba2) and 24% on O (16% on O3); and the lowest mode of the waves that double the cell, at M, is 38 cm⁻¹, moving the atoms mostly along c, with 70% of its kinetic energy on Ba (39% on Ba2 and 30% on Ba1), 17% on O and 13% on V. Under 40 cm⁻¹ the fit can be off by tens of cm⁻¹, and can hide a weak instability.", "At 300 K its phonons are strongly damped. Heat then also shifts their frequencies, which is left out, and can change the value by a third or more.", "A separate calculation of its harmonic spectrum, by frozen waves, found no imaginary mode at its own wavevectors."]}, "run_times": {"this_property": ["Drawing of randomly displaced supercells: 2 s on 4 vCPUs (AMD EPYC).", "r²SCAN single point, 38 runs: from 18 s (126 atoms, 2 k-points) to 60 s (210 atoms, 2 k-points) on 16 vCPUs (AMD EPYC), summing to 20 min.", "r²SCAN DFPT permittivity and Born charges with their ground state (42 atoms, 3×3×3 k-mesh, further k-points of its own for the field's response): 34 s on 16 vCPUs (AMD EPYC).", "phono3py and FourPhonon, phonon Boltzmann transport with three-phonon scattering and randomly sampled four-phonon processes, after a fit of force constants to given forces (42 atoms, 125 three-phonon q-points): 4.9 min on 16 vCPUs (AMD EPYC).", "Together these used 6.7 vCPU-hours."]}}